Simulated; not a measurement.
{"formula": "GaAl2N3", "space_group": "Cm", "property": "surface energy and band edges", "of": {"face": "(0 0 1)", "terminations": ["Al, with N at 0.54 Å, N at 0.89 Å, Ga at 2.01 Å, Al at 2.41 Å, N at 2.93 Å and N at 3.34 Å beneath it as cut", "Ga, with N at 1.13 Å, N at 1.48 Å, Al at 1.99 Å and Al at 2.38 Å beneath it as cut"]}, "method": {"name": "r²SCAN on a slab, with HSE06 for the band edges that are marked so", "program": "dft", "known_error": "We haven't tested such a face's values against measurement."}, "notes": ["The surface stress is rough: in our test on one face of a metal, it went from 0.8 to 1.9 N/m with the mesh and the thickness.", "The cut breaks 11.1 Ga–N (1.93 to 1.96 Å) and 5.6 Al–N (1.90 Å) bonds per nm², for the two new faces together.", "The slab's two sides differ, so its energy and stress are their means, and any pair of numbers is in the order of the terminations.", "The slab is bare and stoichiometric. A learned potential (PET-OMat) chose its cut and starting positions, from which r²SCAN relaxed it, with its middle held. A reconstruction may have been missed.", "The remaining notes are on the crystal's structure and ground state.", "The gap in r²SCAN is typically 20 to 30% too narrow, by our tests."], "caution": "Some of these results are doubtful; see the notes after them.", "structure": {"cell": {"a": 11.475, "b": 3.131, "c": 7.414, "beta": 104.81}, "sites": [["Ga", "2a", 0, 0, 0], ["Ga", "2a", 0.3325, 0, 0.6641], ["Al", "2a", 0.0556, 0, 0.6086], ["Al", "2a", 0.3866, 0, 0.2773], ["Al", "2a", 0.6655, 0, 0.3325], ["Al", "2a", 0.7208, 0, 0.945], ["N", "2a", 0.1281, 0, 0.8691], ["N", "2a", 0.1785, 0, 0.4785], ["N", "2a", 0.4621, 0, 0.5367], ["N", "2a", 0.5144, 0, 0.1574], ["N", "2a", 0.7913, 0, 0.2067], ["N", "2a", 0.8451, 0, 0.8202]], "relaxed_in": "r²SCAN", "starting_structure": "a calculated one from the Materials Project", "slab": {"atoms": 36, "thickness_A": 21.5, "surface_cell": {"a": 3.13, "b": 5.95, "gamma": 105.3}}}, "values": {"mean_surface_energy_J_per_m2": 3.21, "ionisation_energy_eV": null, "electron_affinity_eV": null, "mean_tensile_surface_stress_averaged_over_directions_N_per_m": -0.3, "outer_atoms_move_out_from_slab_middle_A": [{"Al": -0.32}, {"Ga": -0.24}]}, "ground_state": {"method": "r²SCAN", "program": "dft", "energy_above_hull_meV_per_atom": 6, "magnetic_order": "none"}, "notes_on_the_results": {"notes": ["Once relaxed, the slab seems to have an electric field inside, which tilts its levels from one face to the other. So its levels are unreliable, and aren't given as values.", "Relaxing forms new Ga–N bonds of 2.10 Å in place of severed ones.", "It moves Ga atoms by up to 1.1 Å, so the values are of a face that has rearranged, and may no longer end as it was cut.", "The slab has no gap, because its faces have states of their own or charge passes between them. Moments or a larger reconstruction could open a gap and lower the energy.", "Another cut of this face, which the learned potential puts about as low or lower, wasn't calculated to the end or failed a check."]}, "run_times": {"this_property": ["The learned potential PET-OMat, first guess at the structure, which DFT may not use (12 atoms): 5 s on 4 vCPUs (AMD EPYC).", "The learned potential PET-OMat, screening and relaxations of candidate slabs, 4 runs (at most 128 atoms): from 47 s (1 face) to 11 min (14 faces) on 16 vCPUs (AMD EPYC), summing to 16 min.", "r²SCAN single point, 16 runs: from 10 s (24 atoms, 28 k-points, cell with vacuum) to 2.8 min (48 atoms, 126 k-points, cell with vacuum) on 16 vCPUs (AMD EPYC), summing to 13 min.", "r²SCAN single point, 7 runs: from 8 s (12 atoms, 108 k-points) to 54 s (48 atoms, 12 k-points, cell with vacuum) on 4 vCPUs, summing to 2.8 min.", "r²SCAN relaxation in a fixed cell, 2 runs (48 atoms, cell with vacuum): 58 s (6 k-points, 5 steps) and 65 s (12 k-points, 4 steps) on 4 vCPUs.", "r²SCAN relaxation in a fixed cell, 5 runs (cell with vacuum): from 14 s (24 atoms, 18 k-points, 6 steps) to 62 s (36 atoms, 84 k-points, 5 steps) on 16 vCPUs (AMD EPYC), summing to 2.7 min.", "r²SCAN single point with band energies, 2 runs (72 atoms, cell with vacuum): 69 s (14 k-points, bands at 23 k-points) and 81 s (12 k-points, bands at 29 k-points) on 16 vCPUs (AMD EPYC).", "r²SCAN single point with band energies, 2 runs (12 atoms, bands at 1 k-point): 7 s (48 k-points) and 7 s (60 k-points) on 4 vCPUs (AMD EPYC).", "HSE06 single point (12 atoms, 48 k-points): 13 s on 16 vCPUs (AMD EPYC).", "HSE06 single point, 3 runs (cell with vacuum): from 3.8 min (48 atoms, 4 k-points) to 7.6 min (48 atoms, 6 k-points) on 16 vCPUs (AMD EPYC), summing to 18 min.", "Together these used 14 vCPU-hours.", "These runs were for 5 cuts of its faces together."]}}